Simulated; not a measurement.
{"material": "AlN with Cr on 25% of the cation sites, stress-free", "wanted": "its permittivity, stiffness and piezoelectric constants", "series": ["AlN with 12 X on cation sites, in a cell of 48 formula units, stress-free: the element X changes", "AlN with n Cr on cation sites, in a cell of 48 formula units, stress-free: the number n changes"], "method": "Plane-wave PAW DFT in our DFT code, at 0 K, in a neutral periodic cell of 48 formula units, Al36Cr12N48, with a smooth cutoff centred at 570 eV (510 in HSE06). Structures were searched with the learned potential PET-MAD, and relaxed on the forces of r²SCAN+rVV10. The cations are in one fixed quasi-random arrangement. The cell's a and c are relaxed, and it keeps its hexagonal shape. The moments of Cr start high and parallel, and there is no Hubbard U. Values in r²SCAN, PBEsol, LDA and HSE06 are each relaxed again in that functional, on its own lattice. Gaps are between the last filled and the first empty level on four k-points that include Γ, after a search for lower electronic states. Optical permittivities and Born charges are by perturbation theory, on k-points that our DFT code refines. The ions' harmonic response, the stiffness and the Berry phases are by finite differences on the k-point (¼, ¼, ¼), and in HSE06 on those four points.", "definitions": "Permittivities are relative and at fixed strain, stiffnesses are at fixed field, and piezoelectric constants are the proper ones. All are those of one domain, with no part from moving walls, hopping defects or a change of phase. Axis 3 is c, from a cation to the anion that it bonds along c, and the tensors are averaged about it. d33f = e33/C33 and e31f = e31 − e33·C13/C33 are a clamped film's, kt² = e33²/(e33² + ε₀·ε33·C33), and the sound speed is the longitudinal one at open circuit. The effective polar frequency is that at which one vibration with all the Born charges' strength would give the ions' part of the permittivity. The shifts are means along axis 3, for a field or a strain along it, and linearity is tested only there. Coordinations are Hoppe's effective ones.", "known_errors": ["Mean errors of r²SCAN+rVV10 against measurements at room temperature, with marks that were set beforehand: undoped wurtzites' stiffness, 5% on 15 values (mark 10%); undoped wurtzites' piezoelectric constants, 17% on 6 values (mark 20%); undoped wurtzites' static permittivity, 8% on 5 values (mark 15%); AlScN's stiffness, 5% on 14 values (mark 10%) and 8% on 6 changes with doping (mark 50%); AlScN's piezoelectric constants e, 10% on 11 values (mark 20%) and 22% on 2 changes with doping (mark 50%); AlScN's piezoelectric constants d, 13% on 7 values (mark 30%); d33 in wurtzite alloys other than AlScN, 57% on 4 values (mark 30%), which misses; their gain in d33, 37% on 6 changes with doping (mark 50%); AlN alloys' coupling, 36% on 7 values (mark 30%) and 65% on 2 changes with doping (mark 50%), which misses; AlN alloys' sound speed, 6% on 5 values (mark 7%) and 20% on 3 changes with doping (mark 50%); AlN alloys' static permittivity, 19% on 8 values (mark 20%); wurtzites' optical permittivity, 12% on 11 values (mark 10%) and 37% on 5 changes with doping (mark 50%), which misses.", "For AlN and its alloys alone, the sizes were off by these amounts: static permittivity −35 to +15% (9 values); constants e −13 to +24% (14 values); constants d −22 to +28% (9 values); coupling −4 to +94% (7 values); stiffness −16 to +14% (19 values); optical permittivity −6 to −3% (3 values).", "Most alloys' measured values are films' or resonators', and laboratories differ by up to about half, so that error may not all be the method's. Strained films, GaN's piezoelectric constants and hosts other than AlN, GaN and ZnO weren't checked against measurements.", "Against denser k-meshes, in three alloys, the semilocal permittivities, stiffnesses and e33 moved by 0.2% at most, and the shears' e by under 2%.", "In 8 polar cells VASP, along our DFT code's patterns of shifts, differed on average by 12.6% in the ions' part of ε33, 1.2% in e33 and 0.3% in C33.", "In 12 nitride alloys, the standard deviation between two or three quasi-random arrangements was 0 to 8% in e33, 1 to 12% in d33f and 0 to 5% in ε33."], "doubts": ["Some of these results are doubtful; see the notes after them."], "phases": {"wurtzite": {"static_permittivity_33": {"HSE06": 12.66}, "static_permittivity_11": {"HSE06": 11.22}, "optical_permittivity_33": {"HSE06": 5.71}, "optical_permittivity_11": {"HSE06": 6.05}, "e33_C_per_m2": {"HSE06": 2.31}, "e31_C_per_m2": {"HSE06": -0.73}, "e15_C_per_m2": {"HSE06": -0.02}, "d33_pm_per_V": {"HSE06": 16.0}, "d31_pm_per_V": {"HSE06": -5.8}, "d15_pm_per_V": {"HSE06": -0.2}, "d33f_pm_per_V": {"HSE06": 9.45}, "e31f_C_per_m2": {"HSE06": -2.03}, "thickness_coupling_kt2_percent": {"HSE06": 16.3}, "C33_GPa": {"HSE06": 244}, "C11_GPa": {"HSE06": 300}, "C12_GPa": {"HSE06": 208}, "C13_GPa": {"HSE06": 138}, "C44_GPa": {"HSE06": 108}, "sound_speed_along_c_km_per_s": {"HSE06": 8.89}, "gap_eV": {"r²SCAN+rVV10": 0.0, "r²SCAN": 0.01, "PBEsol": 0.0, "LDA": 0.01, "HSE06": 1.34}, "lattice_constants_A": {"r²SCAN+rVV10": [3.156, 4.923], "r²SCAN": [3.16, 4.933], "PBEsol": [3.14, 4.983], "LDA": [3.111, 4.944], "HSE06": [3.168, 4.896]}, "no_value": {"r²SCAN+rVV10": "Its gap is under 0.3 eV, so no response was calculated.", "r²SCAN": "Its gap is under 0.3 eV, so no response was calculated.", "PBEsol": "Its gap is under 0.3 eV, so no response was calculated.", "LDA": "Its gap is under 0.3 eV, so no response was calculated."}, "what_explains_them_in_r²SCAN+rVV10": {"c_over_a": 1.56, "mean_u": 0.3895, "least_and_most_buckling_of_a_column_A": [0.35, 0.58], "volume_per_cation_site_A3": 21.24, "density_g_per_cm3": 3.694, "by_element": {"Al": {"coordination": 4.0, "bond_A": 1.887, "bader_charge_e": 2.5}, "Cr": {"coordination": 3.9, "bond_A": 1.963, "bader_charge_e": 1.55}, "N": {"coordination": 3.9, "bond_A": 1.903, "bader_charge_e": -2.26}}, "largest_shear_stress_that_the_held_shape_leaves_GPa": 0.2, "moment_muB": 36.0}}}, "changes": {"from": "AlN, stress-free", "the wurtzite phase's static permittivity along c": {"HSE06": 3.51, "methods_agree_on_the_sign": "only one method"}, "the wurtzite phase's e33, in C/m²": {"HSE06": 0.78, "methods_agree_on_the_sign": "only one method"}, "the wurtzite phase's d33 with its plane clamped, in pm/V": {"HSE06": 5.43, "methods_agree_on_the_sign": "only one method"}, "the wurtzite phase's thickness coupling kt², in %": {"HSE06": 9.2, "methods_agree_on_the_sign": "only one method"}, "the wurtzite phase's C33, in GPa": {"HSE06": -137, "methods_agree_on_the_sign": "only one method"}}, "r²SCAN+rVV10_structure_of_the_wurtzite_phase": {"cell_A": [[9.469, 0.0, 0.0], [0.0, 10.933, 0.0], [0.0, 0.0, 9.847]], "fractional_positions": {"Al": "0.9977 0.0027 0.0039; 0.1598 0.2512 0.0026; 0.0005 0.1643 0.2538; 0.1610 0.4138 0.2527; 0.9979 0.9998 0.5024; 0.1598 0.2536 0.5041; 0.9969 0.1660 0.7525; 0.1565 0.4150 0.7534; 0.0008 0.5026 0.0015; 0.0022 0.6690 0.2525; 0.1649 0.9174 0.2532; 0.9958 0.5024 0.5023; 0.1644 0.7495 0.5043; 0.9981 0.6671 0.7520; 0.1653 0.9201 0.7479; 0.3316 0.1721 0.2556; 0.4995 0.4107 0.2551; 0.5063 0.2509 0.5041; 0.3314 0.4917 0.0053; 0.5035 0.7463 0.9995; 0.5016 0.9199 0.2554; 0.5051 0.7487 0.5009; 0.4995 0.9162 0.7433; 0.8368 0.2508 0.0060; 0.6664 0.1649 0.2510; 0.6697 0.9995 0.5038; 0.8339 0.2495 0.4996; 0.6745 0.1655 0.7508; 0.8341 0.4158 0.7534; 0.6666 0.4982 0.9959; 0.8379 0.7513 0.0041; 0.8346 0.9181 0.2512; 0.6724 0.5020 0.5026; 0.8344 0.7514 0.4997; 0.6718 0.6679 0.7540; 0.8353 0.9158 0.7519", "Cr": "0.1749 0.7534 0.9939; 0.3370 0.0032 0.9973; 0.4991 0.2438 0.9909; 0.3325 0.0037 0.4825; 0.3332 0.1708 0.7435; 0.4949 0.4203 0.7420; 0.3377 0.6649 0.2484; 0.3309 0.4960 0.4918; 0.3361 0.6592 0.7461; 0.6600 0.9997 0.9941; 0.8298 0.4192 0.2446; 0.6653 0.6643 0.2429", "N": "0.0001 0.0011 0.1952; 0.1633 0.2488 0.1943; 0.9993 0.1651 0.4447; 0.1515 0.4160 0.4428; 0.9976 0.0016 0.6940; 0.1525 0.2537 0.6937; 0.9971 0.1678 0.9449; 0.1634 0.4162 0.9451; 0.0030 0.5049 0.1930; 0.1648 0.7543 0.1915; 0.9998 0.6668 0.4452; 0.1570 0.9107 0.4451; 0.9962 0.5014 0.6952; 0.1619 0.7522 0.6981; 0.9977 0.6649 0.9431; 0.1596 0.9241 0.9403; 0.3327 0.0043 0.2222; 0.5008 0.2472 0.1940; 0.3329 0.1858 0.4492; 0.5143 0.4146 0.4476; 0.3328 0.9960 0.6860; 0.5133 0.2467 0.6965; 0.3236 0.1727 0.9382; 0.4999 0.4167 0.9426; 0.3315 0.4852 0.1986; 0.5011 0.7598 0.1912; 0.3341 0.6722 0.4474; 0.5101 0.9119 0.4466; 0.3209 0.4945 0.6888; 0.5093 0.7498 0.6936; 0.3430 0.6546 0.9462; 0.5009 0.9074 0.9370; 0.6674 0.0002 0.1931; 0.8343 0.2441 0.1968; 0.6678 0.1645 0.4442; 0.8335 0.4160 0.4426; 0.6692 0.0001 0.6974; 0.8343 0.2512 0.6930; 0.6764 0.1684 0.9444; 0.8347 0.4160 0.9486; 0.6600 0.4951 0.1910; 0.8416 0.7548 0.1949; 0.6698 0.6658 0.4432; 0.8332 0.9174 0.4442; 0.6766 0.5046 0.6954; 0.8346 0.7517 0.6934; 0.6717 0.6655 0.9490; 0.8364 0.9152 0.9442"}}, "notes_on_the_results": {"doubts": ["The wurtzite phase's softest strain has a modulus of 11 GPa in HSE06, so the constants d that involve it are uncertain."]}, "run_times": ["one phase's search with PET-MAD, and its r²SCAN+rVV10 relaxations in our DFT code (96 atoms): 1,295 s on 4 vCPUs (AMD EPYC).", "one phase's search with PET-MAD, and its r²SCAN+rVV10 relaxations in our DFT code (96 atoms): 735 s on 8 vCPUs (AMD EPYC).", "r²SCAN+rVV10 relaxations and responses to fields and strains, for 1 phase, in our DFT code (96 atoms): 21 s on one H200.", "the phases relaxed again in r²SCAN, in our DFT code, with steps from PET-MAD (96 atoms): 140 s on 4 vCPUs (AMD EPYC).", "r²SCAN relaxations and responses to fields and strains, for 1 phase, in our DFT code (96 atoms): 20 s on one H100.", "the phases relaxed again in PBEsol, in our DFT code, with steps from PET-MAD (96 atoms): 554 s on 4 vCPUs (AMD EPYC).", "PBEsol relaxations and responses to fields and strains, for 1 phase, in our DFT code (96 atoms): 19 s on one H200.", "the phases relaxed again in LDA, in our DFT code, with steps from PET-MAD (96 atoms): 464 s on 4 vCPUs (AMD EPYC).", "LDA relaxations and responses to fields and strains, for 1 phase, in our DFT code (96 atoms): 12 s on one H200.", "HSE06 relaxations and responses to fields and strains, for 1 phase, in our DFT code (96 atoms): 908 s on one H200."]}